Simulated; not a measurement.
{"film": "amorphous Ga–Zn oxide (Ga:Zn = 1:2)", "defect": "an added water molecule", "method": "Plane-wave PAW DFT in our DFT code, at the one k-point (¼, ¼, ¼) and at the film's own fixed lattice. r²SCAN found the structures, with the middle of a smooth cutoff at 330 eV in the searches and then at 540 eV. HSE06, DD-PBE0 and HISS are single points at those structures, at 510 eV. DD-PBE0 has 1/ε∞ = 0.302 of exact exchange, by the film's calculated ε∞, and HISS is a double range-separated hybrid. An even number of electrons was relaxed without spin, and then tested for a lower magnetic state in r²SCAN, but not in the hybrids. \"HSE06, relaxed\" is no single point, but has each structure converged again in HSE06. At each charge DFT relaxed starting structures about the site. Where a first round of those gave a form of the wanted sort, with an even number of electrons, a learned potential proposed more. The lowest form of that sort was taken, which needn't be the lowest in the cell. Where hops were searched, it then settled, step by step, into any lower minimum that it reaches with its charge kept, either over less than 0.2 eV or, if that minimum is no hop away, by a way no higher than its lowest hop. The film wasn't annealed about it. Only the neutral molecule was searched, whole or split into two hydroxyls. For those, each H in turn was also tried on every O within 6 Å of the chosen one, so they needn't be neighbours. The first starts lay within about 3.5 Å of the chosen O, and were followed wherever they relaxed to. No dispersion correction was added, which would lower a molecule's energy in the film. Its turning and rattling are treated as harmonic vibrations, which is crude in a wide void. A formation energy counts from the free molecule at rest. A site that has no such form, as one that traps nothing, has no value. Two sites that lead to one form count once. Each quantity is over the sites that have it in all the methods shown, if there are at least four, and a method that lacks over a fifth of its sites isn't shown. Any groups are by the metals about the defect's anion, or for a level or a filling about the O that was taken out.", "film's_making": "The film is modelled by 7 cubic, periodic and stoichiometric cells of 156 atoms, with no surface and no hydrogen of their own. A learned potential cooled each from a melt, at 30 K/ps from 1,900 to 700 K, at no pressure. Most compositions were cooled more slowly, but those like this one then tend to crystallise. 1 more of this film's cells was dropped for beginning to crystallise. r²SCAN relaxed the cells to zero pressure, though a cube keeps a shear stress of about 1 GPa, and aged them: it put a vacancy (neutral, and +2) or a proton at each O, or a hydride beside each metal atom, relaxed, undid that and relaxed again, and kept any form that was over 0.04 eV lower with no O–O or metal–metal bond. A wider search can still find lower ones. A sputtered or ALD film isn't made so, and its structure may differ.", "known_errors": {"levels": "At 30 sites of ten such defects in three compositions, r²SCAN's search was repeated with up to twice the starts and other random shakes. Of their 55 forms, 51 kept their energy within 0.05 eV. The other four differed by 0.3 to 0.5 eV (20 to 35% of r²SCAN's mean gap), two each way, so a search can miss a lower form. In cells four times as large, relaxed again in r²SCAN at the lower cutoff and with no new search, 55 formation energies moved by 0.13 eV, and 39 levels by 0.12 (root mean squares; both about 9% of that gap). Those of charged added O, of two holes and of two trapped electrons moved by up to 0.5. At the same structures, 16 r²SCAN levels differed in VASP by 0.04 eV, and 47 formation energies by 0.08 (root mean squares; 3 and 6% of that gap)."}, "lab_check": {"levels": "No energy or level of this defect in an amorphous film was compared with a measurement, so those and their trends with composition are unchecked. In crystals, the enthalpies of making Zn(OH)₂, GaOOH and In(OH)₃ from their metals' oxides and water vapour were compared with measured ones, at 298 K and with r²SCAN's harmonic modes. HSE06's were 20% off (0.14 eV for each H₂O; a root mean square), within our bar of 0.2 eV, DD-PBE0's 19%, HISS's 18% and r²SCAN's 6%. HSE06's changes between metals were off by 97% of the measured changes (0.2 eV), which misses our bar of 50%, mostly as it binds GaOOH's water too weakly. The other hybrids' were about as far off, and r²SCAN's by 25%."}, "density_g/cm³": 5.14, "sites": "7 in 7 cells, each an O that was chosen beside its cell's widest void", "of_which_are_in_a_lower_form_of_their_cell,_to_which_the_defect_led,_and_needn't_be_typical": 3, "mean_gap_eV": {"r²SCAN": 1.53, "HSE06": 2.75, "DD-PBE0": 3.97, "HISS": 3.66, "HSE06, relaxed": 2.78}, "the formation energy at charge 0, as two hydroxyls, in eV": {"sites": 7, "mean": {"r²SCAN": -1.4, "HSE06": -1.12, "DD-PBE0": -1.17, "HISS": -1.25, "HSE06, relaxed": -1.12}, "standard_deviation": {"r²SCAN": 0.37, "HSE06": 0.36, "DD-PBE0": 0.38, "HISS": 0.41, "HSE06, relaxed": 0.36}, "least": {"r²SCAN": -2.0, "HSE06": -1.73, "DD-PBE0": -1.81, "HISS": -1.91, "HSE06, relaxed": -1.73}, "most": {"r²SCAN": -0.9, "HSE06": -0.6, "DD-PBE0": -0.66, "HISS": -0.71, "HSE06, relaxed": -0.6}}, "the formation energy at charge 0, as a whole molecule, in eV": {"sites": 7, "mean": {"r²SCAN": -0.98, "HSE06": -0.69, "DD-PBE0": -0.71, "HISS": -0.74, "HSE06, relaxed": -0.69}, "standard_deviation": {"r²SCAN": 0.22, "HSE06": 0.27, "DD-PBE0": 0.28, "HISS": 0.31, "HSE06, relaxed": 0.27}, "least": {"r²SCAN": -1.26, "HSE06": -1.01, "DD-PBE0": -1.03, "HISS": -1.11, "HSE06, relaxed": -1.01}, "most": {"r²SCAN": -0.54, "HSE06": -0.18, "DD-PBE0": -0.19, "HISS": -0.2, "HSE06, relaxed": -0.18}}, "the energy of the lowest two hydroxyls over the lowest whole molecule's, in eV": {"sites": 7, "mean": {"r²SCAN": -0.42, "HSE06": -0.43, "DD-PBE0": -0.47, "HISS": -0.51, "HSE06, relaxed": -0.43}, "standard_deviation": {"r²SCAN": 0.24, "HSE06": 0.24, "DD-PBE0": 0.25, "HISS": 0.27, "HSE06, relaxed": 0.24}, "least": {"r²SCAN": -0.74, "HSE06": -0.72, "DD-PBE0": -0.78, "HISS": -0.85, "HSE06, relaxed": -0.72}, "most": {"r²SCAN": -0.15, "HSE06": -0.14, "DD-PBE0": -0.14, "HISS": -0.1, "HSE06, relaxed": -0.14}}}